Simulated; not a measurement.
{"formula": "HgIn2Te4", "space_group": "I-42m", "property": "the band gap in LAK, TASK, mTASK or HLE17, semilocal stand-ins for a hybrid", "method": {"name": "a meta-GGA made for gaps, starting from the crystal as relaxed in r²SCAN+rVV10", "program": "VASP 6.6.1", "settings": {"functional": "mTASK"}, "run_in": "mTASK", "in_general": "Each meta-GGA is self-consistent on the ground state's structure and magnetic order, without spin–orbit coupling. In our tests against measured gaps, mean errors for s–p semiconductors and wide-gap insulators were: TASK +0.1 and −0.5 eV, mTASK +0.4 and +0.5, LAK −0.2 and −2.4, HLE17 −0.3 and −1.7, and r²SCAN −0.6 and −2.5. All were low for oxides with empty d shells, and TASK averaged −0.7 in oxides and fluorides. VASP gives the levels, and our own scripts find the band edges. Any check in GPAW calls Libxc through a wrapper of our own for LAK and HLE17, and makes some of its PAW files afresh.", "caveats": ["Two orderings of Hg and In have been reported. This is the one in I-42m, and the one in I-4 is calculated apart."]}, "values": {"band_gap_in_mTASK_in_eV": 1.66, "excess_of_the_least_direct_gap_over_the_band_gap_in_mTASK_in_eV": 0}, "structure": {"cell": {"a": 6.217, "c": 12.663}, "sites": [["Hg", "2a", 0, 0, 0], ["In", "4d", 0, 0.5, 0.25], ["Te", "8i", 0.2794, 0.2794, 0.1131]], "relaxed_in": "r²SCAN+rVV10", "starting_structure": "a guess, made by ordering Hg and In as in a defect stannite, in the cell of an entry of the Crystallography Open Database"}, "notes_on_the_results": {"notes": ["Band gap in mTASK, by VASP, on the structure that r²SCAN+rVV10 gave: 1.66 eV, direct, at Γ.", "Band gap in r²SCAN+rVV10 itself, by our DFT code in the ground state: 0.86 eV, direct, at Γ."]}, "run_times": {"this_calculation": ["VASP, mTASK ground state and band-edge search (7 atoms, 75 k-points): 5.4 min on 16 vCPUs (AMD EPYC)."]}}